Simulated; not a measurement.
{"formula": "SrHfO3", "space_group": "I4/mcm", "property": "point defect", "of": {"defect": "Li on Sr's site"}, "method": {"name": "HSE06 supercell at one k-point, with the atoms held where r²SCAN left them after a search in PBEsol, and corrected for its size", "program": "VASP 6.6.1, with our DFT code for the band gap and the permittivities, and pydefect 0.10.1 for the correction", "known_error": "Only two deep acceptors' levels were checked, which were 0.06 and 0.13 eV deeper than measured; it binds localised holes less deeply than our study in r²SCAN, by up to 2 eV in the widest gaps."}, "notes": ["Charges from +1 to −1 were calculated, in a supercell of 60 atoms whose images lie 10.0 Å apart. There, at one mean-value k-point, away from Γ, VASP relaxed eight defect structures with PBEsol, and then, with r²SCAN, the best at each charge that the defect held. A relaxation stops, often at its first step in the second functional, once it is predicted to gain under 4 meV more in the first or 8 meV in the second, and that gain is counted. One that runs out of steps may have up to 50 meV left. The size correction (after Kumagai and Oba) uses a static permittivity of 26 to 38 by axis.", "The remaining notes are on the crystal's structure and ground state.", "A real form can lie above another if it is made at high pressure or temperature. DFT can also misrank two forms, as r²SCAN puts rutile above anatase, and hcp Co above bcc.", "The gap in r²SCAN is typically 20 to 30% too narrow, by our tests.", "With spin–orbit coupling a gap in r²SCAN is usually too narrow, so it needn't be nearer the real one than the gap without."], "caution": "Some of these results are doubtful; see the notes after them.", "values": {"host_band_gap_eV": 5.72, "stable_charges": [1, -1], "transition_levels": [{"charges": "+1/-1", "above_valence_band_eV": 0.76, "below_conduction_band_eV": 4.97}]}, "structure": {"cell": {"a": 5.742, "c": 8.295}, "sites": [["Sr", "4b", 0, 0.5, 0.25], ["Hf", "4c", 0, 0, 0], ["O", "4a", 0, 0, 0.25], ["O", "8h", 0.1958, 0.6958, 0]], "relaxed_in": "r²SCAN", "starting_structure": "a calculated one from the Materials Project"}, "ground_state": {"method": "r²SCAN", "program": "our DFT code", "energy_above_hull_meV_per_atom": 7, "magnetic_order": "none"}, "notes_on_the_results": {"notes": ["The perfect crystal gains by a distortion that a defect or a carrier set off in another calculation, so it is probably unstable at 0 K, and these numbers are for the undistorted form.", "VASP then ran HSE06 on three of the defect's structures and on the perfect cell, with the atoms held. Those are the states that were stable in r²SCAN or might become so, and the hybrid hasn't tested any other charge. The valence-band top is the perfect cell's highest level, moved by r²SCAN's step from its k-point to the true top, and the gap of 5.7 eV is HSE06's by our DFT code. These values leave out spin–orbit coupling, which narrows the ground state's gap by 0.12 eV.", "As the Fermi level rises through the gap, the defect's charge goes from +1 to −1. (+1/−1) lies 0.76 eV above the valence-band top and 4.97 eV below the conduction-band bottom. It takes more than one electron at once (negative U), and there the charge 0 lies 0.10 eV higher.", "Counting from the valence-band top, the study from r²SCAN's energies, in the same gap, has (+1/0) unsettled at 0.35 eV; (0/−1) at 0.95 eV. That study's energy at a charge of 0 isn't plain r²SCAN's, whose self-interaction tends to spread a carrier. The trapped hole's energy is taken from its orbital, as calculated in the same structure without that carrier.", "At a charge of −1, it has 5 O at 1.95 to 2.93 Å, where Sr had 8 O at 2.61 to 2.87 Å (of which 4 O are now 3.40 to 3.77 Å away), and lies 1.0 Å off the site. At a charge of +1, it has 4 O at 2.03 to 2.74 Å, where Sr had 8 O at 2.61 to 2.87 Å (of which 4 O are now 3.09 to 3.79 Å away), and lies 0.9 Å off the site, and one O atom has moved 1.6 Å off its site.", "At a charge of +1, HSE06 leaves a force of 1.1 eV/Å, net of any in the perfect cell, on an atom, so that state might gain up to some tenths of an eV by relaxing. With self-interaction taken out, the study in r²SCAN traps a hole 0.95 eV from the valence-band top, at a charge of 0. Methods can differ by half an eV or more on such a carrier, even on one structure.", "Places off the site weren't searched at a charge of −1, and so small an ion may lie lower at one. This Li has no valence electron left to give once the defect's charge is −1, so at +1 the further holes are on the host's atoms, some of which may have formed a new bond. Only the nearest neighbours are listed, so longer bonds may be left out.", "HSE06 often makes so wide a gap too narrow, by a few tenths of an eV or, in the widest, by over 2 eV, so levels may lie further from one edge or both than is given, and one just inside the true gap may be missed.", "The remaining notes are on the crystal's structure and ground state.", "The crystal lies 7 meV per atom above another structure of this formula, one from the Materials Project in space group Pnma."]}, "run_times": {"this_property": ["Our DFT code, HSE06 single point with band energies (10 atoms, 75 k-points, bands at 2 k-points): 29 s on 16 vCPUs (AMD EPYC).", "Our DFT code, r²SCAN single point with band energies (10 atoms, 5×5×5 k-mesh, bands at 4 k-points): 9 s on 4 vCPUs (AMD EPYC).", "Our DFT code, r²SCAN DFPT Γ-point phonons, permittivity and Born charges with their ground state (10 atoms, 75 k-points, further k-points of its own for the field's response): 50 s on 4 vCPUs (Intel Xeon 6975P-C).", "pydefect, finite-size charge corrections, 20 runs: 1 to 5 s each on 4 vCPUs, summing to 50 s.", "Its runs, timed or not, include those on the perfect crystal, and the semilocal search for the defect's structures."]}}